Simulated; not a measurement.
{"formula": "Cr5O9", "space_group": "P-1", "property": "orbital make-up of the electronic states", "method": {"name": "r²SCAN+U (U = 1 eV on Cr), with Löwdin's projections of the states", "program": "our DFT code", "known_error": "In our tests on eleven compounds of Cr to Ni, VASP's U, which acts on other orbitals than our DFT code's, gave the d states 1 to 9 points more of the valence edge, in one made the lowest empty state another band's, and moved the d states' centre up by up to 0.4 eV and the anion's p down by up to 0.6 in the five where those were compared, while another choice of orbitals often changes a share by 10 to 60% of itself."}, "notes": ["Our DFT code projects the states on free atoms' orbitals, made orthogonal by Löwdin's method, and our own script averages over energy, so counts and shares are approximate.", "A shell's centre is the mean energy of the middle 80% of its filled states, over all its element's atoms, and its marks are the means around their 10% and 90% points. Its count includes its share of the bonds, so a formally empty shell has one too.", "What a shell has below the lowest energy that is counted, as in the 2s bands of N, O and F, is left out, so its count can be short.", "Energies are from the Fermi level, and states are counted down to −12 eV. A shell may have gaps between its marks, so its centre is a mean and needn't be a level. Weight in a distant band can pull a mark far out, and the centre too.", "The U lowers the filled states of the shell that it acts on and raises the empty ones, so these figures depend on its size.", "Densities of states are of both spins, and are converged to about 5%, except beside narrow peaks and in dips. Those at the Fermi level are averaged over about 0.1 eV, so beside a steep edge they take in its tail.", "The rest of the states lies in shells that aren't named, such as most elements' outer s, or in no orbital, as between the atoms. Most metals' empty p shells aren't projected on, so their neighbours' counts and shares take in part of that weight.", "The remaining notes are on the crystal's structure and ground state.", "r²SCAN+U can choose the wrong magnetic order, or give one to a crystal that really has none."], "caution": "The crystal's structure or ground state is in some doubt; see the notes after the results.", "values": {"filled_shells": {"Cr 3d": {"electrons_per_atom": 4.0, "centre_eV": -3.27, "lower_mark_eV": -6.2, "upper_mark_eV": -0.8}, "O 2p": {"electrons_per_atom": 4.9, "centre_eV": -4.12, "lower_mark_eV": -6.3, "upper_mark_eV": -1.7}}, "states_at_the_fermi_level_per_eV_per_atom": 0.25, "mean_states_per_eV_per_atom_in_ranges_from_the_fermi_level": {"−1.5 to 0 eV": 0.42, "−0.3 to 0 eV": 0.27, "0 to 0.3 eV": 0.26, "0 to 1.5 eV": 0.14}, "shares_at_the_fermi_level_percent": {"O 2p": 48, "Cr 3d": 48, "the rest": 4}, "states_at_the_fermi_level_per_eV_per_atom_of_its_element": {"Cr 3d": 0.34, "O 2p": 0.19}}, "structure": {"cell": {"a": 5.357, "b": 6.953, "c": 8.278, "alpha": 70.17, "beta": 73.92, "gamma": 72.11}, "sites": [["Cr", "1a", 0, 0, 0], ["Cr", "1c", 0, 0.5, 0], ["Cr", "2i", 0.281, 0.1712, 0.5721], ["Cr", "2i", 0.2885, 0.6709, 0.5739], ["Cr", "2i", 0.3406, 0.1578, 0.2107], ["Cr", "2i", 0.3496, 0.6534, 0.207], ["O", "2i", 0.0134, 0.1883, 0.7678], ["O", "2i", 0.0708, 0.1903, 0.4162], ["O", "2i", 0.0845, 0.1982, 0.0769], ["O", "2i", 0.2591, 0.46, 0.1316], ["O", "2i", 0.283, 0.4888, 0.8008], ["O", "2i", 0.3088, 0.4678, 0.4561], ["O", "2i", 0.3689, 0.8518, 0.9802], ["O", "2i", 0.4138, 0.8688, 0.6359], ["O", "2i", 0.4152, 0.8438, 0.322]], "relaxed_in": "r²SCAN+U (U = 1 eV on Cr)", "starting_structure": "a guess, made by putting other elements into another crystal's structure, and relaxing or resizing it with learned potentials"}, "ground_state": {"method": "r²SCAN+U", "program": "our DFT code", "energy_above_hull_meV_per_atom": 13, "magnetic_order": "ferromagnetic"}, "notes_on_the_results": {"notes": ["Within 1.5 eV of the Fermi level the density of states, per eV and atom and averaged over about 0.1 eV, is highest (0.63) at the lower end of that range. Within 1.5 eV of the Fermi level it is lowest (0.000) at +1.30 eV.", "The remaining notes are on the crystal's structure and ground state.", "The electrons with a U may settle in several states, and this is the lowest that a search found in this cell.", "The crystal comes out as a metal with its U, which suits insulators: a U favours moments, and an order of charges or orbitals that would open a gap can be missed."]}, "run_times": {"this_property": ["Our DFT code, r²SCAN+U single point with density of states (28 atoms, 210 k-points, 1,287-point k-mesh for the density of states, spin-polarised): 4.3 min on 16 vCPUs (AMD EPYC)."]}}